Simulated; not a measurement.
{"formula": "Zn3MnCr8Se16", "space_group": "R3m", "property": "magnetic ground state among collinear orders", "method": {"name": "r²SCAN", "program": "dft", "known_error": "On insulators without a U in our tests, it told rightly whether a magnet has a net moment or is an antiferromagnet in 124 of 135, missed measured ordered moments by 0.4 μB on average, and gave an order to 9 of 22 that really have none. Its competing phases and elements may have used any of our builds. Put on one zero, their energies agreed within 0.13 meV per atom in nine of ten, but about one magnetic run in fifty ended in another state."}, "notes": ["The moments are spins alone, and a site's is that within a sphere whose radius is about 0.4 of its atom's shortest bond.", "A label such as Cr1 counts that element's sites, in the structure's order."], "caution": "Some of these results are doubtful; see the notes after them.", "values": {"magnetic_order": "ferromagnetic", "kind_of_order_is_decided_in_this_method": true, "net_moment_μB_per_formula_unit": 29.0, "magnetisation_T": 0.57, "site_moments_μB": {"Mn": 4.2, "Cr1": 2.98, "Cr2": 2.92, "Cr3": 2.94, "Cr4": 2.96, "Se1": -0.09, "Se2": -0.08, "Se3": -0.08, "Se4": -0.09, "Se5": -0.09, "Se6": -0.09, "Se7": -0.09, "Se8": -0.08}, "list_of_orders": [{"order": "parallel spins", "energy_meV_per_magnetic_atom": 0}, {"order": "spins opposed in none of the Cr2–Cr3 pairs at 3.72 Å, all of the Cr2–Cr4 pairs at 3.73 Å, none of the Cr1–Cr3 pairs at 3.74 Å, none of the Cr1–Cr4 pairs at 3.75 Å and none of the Cr1–Mn pairs at 4.38 Å", "energy_meV_per_magnetic_atom": 3.5}, {"order": "spins opposed in all of the Cr2–Cr3 pairs at 3.72 Å, none of the Cr2–Cr4 pairs at 3.73 Å, none of the Cr1–Cr3 pairs at 3.74 Å, none of the Cr1–Cr4 pairs at 3.75 Å and none of the Cr1–Mn pairs at 4.38 Å", "energy_meV_per_magnetic_atom": 4.4}, {"order": "Cr opposed to Mn (spins opposed in none of the Cr2–Cr3 pairs at 3.72 Å, none of the Cr2–Cr4 pairs at 3.73 Å, none of the Cr1–Cr3 pairs at 3.74 Å, none of the Cr1–Cr4 pairs at 3.75 Å and all of the Cr1–Mn pairs at 4.38 Å)", "energy_meV_per_magnetic_atom": 10.6}]}, "structure": {"cell": {"a": 7.472, "c": 36.609}, "sites": [["Zn", "3a", 0, 0, 0], ["Zn", "3a", 0, 0, 0.1249], ["Zn", "3a", 0, 0, 0.5], ["Mn", "3a", 0, 0, 0.6252], ["Cr", "3a", 0, 0, 0.3126], ["Cr", "3a", 0, 0, 0.8124], ["Cr", "9b", 0.1664, 0.8336, 0.3963], ["Cr", "9b", 0.1668, 0.8332, 0.8954], ["Se", "3a", 0, 0, 0.1919], ["Se", "3a", 0, 0, 0.433], ["Se", "3a", 0, 0, 0.6932], ["Se", "3a", 0, 0, 0.9326], ["Se", "9b", 0.1525, 0.8475, 0.2689], ["Se", "9b", 0.1541, 0.8459, 0.7694], ["Se", "9b", 0.1793, 0.8207, 0.0226], ["Se", "9b", 0.1793, 0.8207, 0.5222]], "relaxed_in": "r²SCAN", "starting_structure": "a calculated one from the Materials Project"}, "ground_state": {"method": "r²SCAN", "program": "dft", "energy_above_hull_meV_per_atom": 0}, "notes_on_the_results": {"notes": ["By their coarse meshes of k-points, the list's energies can be several meV off.", "This is the lowest state found from 36 collinear starts. The list's distances and energies, per Mn or Cr atom, are from rougher runs with fewer k-points, on the structure relaxed from parallel spins. With the two compared states relaxed and with the full k-points, the best other state lies 3.0 meV per Mn or Cr atom higher. The list leaves out further states, from +6.4 up.", "Without a U, the gap in r²SCAN of a compound with moments on an open d shell can be several times too narrow."]}}